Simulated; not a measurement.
{"formula": "Ba5PtAg2O", "space_group": "Cmc2_1", "property": "relaxed structure and formation energy", "method": {"name": "r²SCAN", "program": "our DFT code", "known_error": "On alloys and other crystals with few anions or none in our tests, it missed measured formation enthalpies by 0.05 eV per atom and volumes by 1.5% on average. Its competing phases and elements may have used any of our builds. Put on one zero, their energies agreed within 0.13 meV per atom in nine of ten, but about one magnetic run in fifty ended in another state."}, "notes": ["The values with spin–orbit coupling rest on a further run, with no atom moved. All the others leave it out. In our tests on six compounds, our DFT code and VASP differed by 0.01 eV per atom on average in the coupling's effect on the formation energy.", "The hull is built from a list of measured and predicted phases of these elements, in the same method. Most of those were relaxed by a learned potential and then loosely by DFT, which in a few left the potential's cell as it was.", "In our tests the cohesive energies of 22 transition metals missed by 0.4 eV per atom on average, and a compound carries its elements' errors in proportion.", "The states at the Fermi level are averaged over about 0.1 eV.", "A label such as Ba1 counts that element's sites, in the structure's order.", "The formation energy is relative to bcc Ba, fcc Pt, fcc Ag and O₂ molecules.", "Our list of phases has no other structure of this formula, so none was compared."], "structure": {"cell": {"a": 4.574, "b": 20.111, "c": 14.401}, "sites": [["Ba", "4a", 0, 0.003, 0], ["Ba", "4a", 0, 0.1552, 0.245], ["Ba", "4a", 0, 0.1777, 0.6125], ["Ba", "4a", 0, 0.2055, 0.9071], ["Ba", "4a", 0, 0.4624, 0.227], ["Pt", "4a", 0, 0.306, 0.2627], ["Ag", "4a", 0, 0.3716, 0.5642], ["Ag", "4a", 0, 0.3847, 0.9152], ["O", "4a", 0, 0.0522, 0.6472]], "relaxed_in": "r²SCAN", "before_relaxation": {"source": "a calculated one from the Alexandria database", "space_group": "Cmc2_1", "cell": {"a": 4.602, "b": 20.361, "c": 14.661}, "sites": [["Ba", "4a", 0, 0.0036, 0], ["Ba", "4a", 0, 0.1544, 0.2418], ["Ba", "4a", 0, 0.1781, 0.6103], ["Ba", "4a", 0, 0.2068, 0.9041], ["Ba", "4a", 0, 0.4615, 0.2283], ["Pt", "4a", 0, 0.3049, 0.2599], ["Ag", "4a", 0, 0.371, 0.5608], ["Ag", "4a", 0, 0.3855, 0.9137], ["O", "4a", 0, 0.0525, 0.6468]]}}, "values": {"formation_energy_eV_per_atom": -0.921, "energy_above_hull_meV_per_atom": 52, "cohesive_energy_eV_per_atom": 3.64, "band_gap_eV": 0.0, "states_at_fermi_level_per_eV_per_atom": 0.53, "unenhanced_sommerfeld_coefficient_mJ_per_K2_per_mol_of_atoms": 1.25, "density_g_per_cm3": 5.58, "volume_Å3_per_atom": 36.79, "magnetic_order": "none", "formation_energy_with_spin_orbit_eV_per_atom": -0.905, "band_gap_with_spin_orbit_eV": 0.0, "states_at_fermi_level_with_spin_orbit_per_eV_per_atom": 0.53, "dimensions_of_bonding": 3, "is_polar": true, "nearest_neighbours_Å": {"Ba–O": 2.39, "Ba–Pt": 3.04, "Ba–Ag": 3.45}, "neighbours": {"Ba1": "1 O at 2.39 Å and 4 Ag (2 at 3.52 and 2 at 3.53 Å)", "Ba2": "1 Pt at 3.04 Å and 4 Ag (2 at 3.45 and 2 at 3.51 Å)", "Ba3": "1 O at 2.57 Å, 2 Pt at 3.16 Å, 3 Ag (2 at 3.86 and 1 at 3.96 Å) and 3 Ba (1 at 3.98 and 2 at 3.99 Å)", "Ba4": "2 Pt at 3.10 Å (95° apart) and 3 Ag (2 at 3.57 and 1 at 3.61 Å)", "Ba5": "2 O at 2.58 Å (125° apart), 1 Pt at 3.19 Å, 4 Ba (2 at 3.99 and 2 at 4.07 Å) and 2 Ag at 4.08 and 4.10 Å", "Pt": "6 Ba at 3.04 to 3.19 Å [octahedron, angles 78 to 100°]", "Ag1 and Ag2": "8 Ba at 3.45 to 4.10 Å", "O": "4 Ba (1 at 2.39, 1 at 2.57 and 2 at 2.58 Å)"}, "lowest_mixture_of_other_formulas": [{"formula": "BaAg", "space_group": "Pnma", "share_of_atoms": 0.444, "formation_energy_eV_per_atom": -0.267, "structure_is_from": "the Materials Project"}, {"formula": "Ba2Pt", "space_group": "R-3m", "share_of_atoms": 0.333, "formation_energy_eV_per_atom": -0.723, "structure_is_from": "Alexandria"}, {"formula": "BaO", "space_group": "Fm-3m", "share_of_atoms": 0.222, "formation_energy_eV_per_atom": -2.759, "structure_is_from": "the Materials Project"}], "energy_above_that_mixture_meV_per_atom": 52}, "notes_on_the_results": {"notes": ["DFT reaches this structure both by itself and after a learned potential has taken the relaxation's first steps. No distortion of lower symmetry was looked for, except any that an order of spins or orbitals brings, so the crystal may be unstable against one.", "No lower state came from starting with parallel spins."]}, "run_times": {"relaxation_and_ground_state": ["The learned potential PET-MAD, first guess at the structure, which DFT may not use (18 atoms): 13 s on 4 vCPUs (Intel Xeon).", "Our DFT code, r²SCAN single point, 2 runs (18 atoms, 20 k-points, spin-polarised): 1.7 to 1.8 min each on 4 vCPUs (AMD EPYC).", "Our DFT code, r²SCAN single point, 3 runs (18 atoms, 81 k-points, light settings): from 11 s to 25 s (spin-polarised) on 16 vCPUs (AMD EPYC), summing to 58 s.", "Our DFT code, r²SCAN relaxation, 3 runs (18 atoms): from 17 s (24 k-points, 5 steps) to 40 s (144 k-points, 5 steps) on 16 vCPUs (AMD EPYC), summing to 92 s.", "Our DFT code, r²SCAN single point with band energies (18 atoms, 80 k-points, bands at 98 k-points): 55 s on 16 vCPUs (AMD EPYC).", "Our DFT code, r²SCAN single point with density of states (18 atoms, 40 k-points, 320-point k-mesh for the density of states): 35 s on 16 vCPUs (AMD EPYC).", "Our DFT code, r²SCAN+SOC single point with density of states (18 atoms, 40 k-points, 320-point k-mesh for the density of states): 1.7 min on 16 vCPUs (AMD EPYC).", "Together these used 1.8 vCPU-hours."]}}